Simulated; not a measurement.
{"formula": "YbTe", "space_group": "Fm-3m", "property": "the optical frequencies, with the atoms that move in each", "method": {"name": "lattice dynamics at Γ, starting from the crystal as relaxed in revTPSS", "program": "VASP 6.6.1", "run_in": "revTPSS", "as_run": ["VASP calculated the vibrations at Γ from displacements in revTPSS, for the relaxed crystal."], "in_general": "The harmonic frequencies at the zone centre of the primitive cell are calculated in the ground state's own method and magnetic order, for a metal or an insulator. They leave out the longitudinal shift, anharmonicity and the rest of the zone, so they can't show that a crystal is stable. Against 15 or more crystals' measurements, r²SCAN's and HSE06's highest frequency was typically 2 or 3% off, more if soft. Our DFT code gives the force constants, or VASP the forces on displaced atoms, from which our own scripts take them. The scripts impose the crystal's symmetry and the acoustic sum rule, and find the modes."}, "notes": ["VASP calculated the vibrations at Γ from displacements in revTPSS, for the relaxed crystal."], "values": {"lowest_optical_vibration_at_Γ_in_cm⁻¹": 128, "highest_vibration_at_Γ_without_the_longitudinal_shift_in_cm⁻¹": 128}, "structure": {"cell": {"a": 6.187}, "sites": [["Yb", "4a", 0, 0, 0], ["Te", "4b", 0.5, 0.5, 0.5]], "relaxed_in": "revTPSS", "starting_structure": "a measured one from the Crystallography Open Database"}, "notes_on_the_results": {"notes": ["Optical vibrations at Γ in cm⁻¹: 128 (×3). Its kinetic energy is 58% Te and 42% Yb.", "Each element's frequency in cm⁻¹, if one of its atoms moved in every primitive cell, all in step, with the other atoms held, as a root mean square over sites and directions: Yb 83 and Te 97. The root mean square of all the frequencies at Γ, with the three acoustic ones as zero, is 90 cm⁻¹."]}, "run_times": {"this_calculation": ["VASP, revTPSS forces in one displaced cell for Γ phonons, 2 runs (2 atoms, 15×15×15 k-mesh): 2.6 to 3.1 min each on 16 vCPUs (AMD EPYC)."]}}